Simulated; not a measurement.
{"step": "N2H4* → NH2NH* + H*", "covered_by": "(Cp)*, 3 in the cell, or 1.8 a nm²", "abbreviations": {"Cp": "cyclopentadienyl, C5H5"}, "face": "Ru(10-15)", "about": "Part of a network of reactions for the thermal atomic layer deposition of Ru on itself. The slab was cut from the crystal at rev-vdW-DF2's lattice (a = 2.711, c = 4.276 Å), and is 7.2 Å thick, with its lowest 50% of atoms held. It has narrow (0001) terraces, between steps of both close-packed sorts. In rev-vdW-DF2's tests of this slab with Cl, CO and an adatom, a finer k-mesh than the energies' moved an energy of adsorption by up to 0.01 eV (0.6%), a wider cell (where the site was the same) by 0.01 eV (0.6%), and more held layers by 0.13 eV (7.0%), where the percentages are of those energies' mean size.", "method": "Plane-wave PAW DFT in our DFT code. rev-vdW-DF2 made the structures and vibrations, from starts that learned potentials proposed, and r²SCAN+rVV10, optB88-vdW and RPBE are single points on those structures. optB88-vdW is close kin to rev-vdW-DF2, so their agreement shows little. RPBE has no dispersion, so it binds large fragments too weakly, to the slab and to each other. A star marks what is adsorbed. Energies are electronic, with no zero-point energy unless they say so. PET-MAD ran with D3 dispersion. The slab is Ru100, with its lowest 50 atoms held, in a cell of 1.69 nm² by 22.5 Å, with a dipole correction. Its k-mesh is 2×2 shifted for structures and 2×2 shifted for energies, which are extrapolated from a Gaussian smearing of 0.2 eV. Each energy had a search for lower electronic states. rev-vdW-DF2's also tested for a magnet, and the other methods have spin only where it found one. In a bond or a structure the slab's atoms are marked (s) and the layer's (l), and z is from the slab's highest atom under the layer alone. Atoms count as bonded within 1.22 times the sum of their covalent radii plus 0.1 Å, and hollows of different stacking aren't told apart. Wavenumbers are with the slab held still, so by the reduced mass the stretch of a bond to one of its atoms is too low, by up to about half where that atom is much the lighter. The layer is held still too, so the stretch of a heavy atom's bond to one of its light atoms can be several times too low. The layer's copies are spectators, and whatever the equation names is added to them. Every structure has that same count, which stay whole on the slab but are arranged anew, and its energy is taken against the layer alone, as its own search arranged it, which needn't be the lowest way. What is added can squeeze the spectators into the rest of a small cell, which can cost more than on a wide face at this coverage. Only a metal atom that is added, bare or in a complex, may bond to spectators, and not if one of its ligands is their like. Any other bond to one counts as another species, and so as another step. Whether such a layer would form, or last at a process's temperature, isn't tested here. Each reactant and product is at its lowest found, in a cell of its own with the whole layer.", "the_layer_alone_in_rev-vdW-DF2": {"copies_by_their_bonds": {"C to 1 Ru (×4); C to 2 Ru": 2, "C to 1 Ru (×5)": 1}}, "search": "The learned potential PET-MAD began 18 scans and 40 guesses with the bonds half made, tried tops in 64 further arrangements of the spectators, and refined the lowest. DFT tried 3 of its lowest paths, and a lower one may exist. Moves between sites, of the spectators too, are taken to be faster than the step.", "known_errors": ["Against 15 barriers of small molecules on Ru, Rh, Ir and NiAl, derived from measurements (three are those of functionals that match molecular beams, one of them RPBE), the mean absolute error was 0.41 eV (46% of the mean size) in rev-vdW-DF2, 0.50 (55%) in r²SCAN+rVV10, 0.35 (39%) in optB88-vdW and 0.16 (18%) in RPBE. On average rev-vdW-DF2 put the 7 from the gas 0.56 eV (77%) too low, the 5 splittings on the surface 0.29 eV (31%) too low and the 3 recombinations 0.28 eV (22%) too high. In rev-vdW-DF2, 29 differences between them of over 0.2 eV (0.87 on average) were 58% off, and 86% had the right sign. So rev-vdW-DF2 missed our pass mark (0.2 eV and 25%, with differences under 50% off and 85% right in sign). RPBE met it. Trends between faces are barely tested. No measured case had a halogen, a precursor or a large ligand, or was on Mo or a silicide.", "That check is of clean faces. Among spectators only two values were checked, water's binding among O on Ru and CO's barrier to burning among O on Rh (with 0.44 of a layer, against the measured 0.5), and the mean absolute error was 0.18 eV (20% of the mean size) in rev-vdW-DF2, 0.33 (37%) in r²SCAN+rVV10, 0.18 (21%) in optB88-vdW and 0.27 (30%) in RPBE. These are too few for a pass.", "A lower arrangement may exist. A fragment that is no step's reactant has seldom had such a start.", "Of 161 random states and tops on covered faces, a search twice as long from another seed found one lower by over 0.1 eV for 29 (18%), by 1.12 eV at most, and only a higher one for 25. It found one for 1 of the 2 that had none.", "In 14 random cases with no spin in the narrower cells, VASP's r²SCAN+rVV10 gave the saddles' heights over their two ends within 0.008 eV of this program's on average (1.0% of their mean size), and 0.04 eV at worst."], "outcome": "The top is a saddle that was converged on DFT's forces, with a negative curvature along its mode. DFT relaxations from its two sides gave the structures before and after it. Those could stop at 0.05 eV/Å, so either may be a shelf and no true minimum.", "top_above_the_reactants_eV": {"covered": {"rev-vdW-DF2": 0.64, "r²SCAN+rVV10": 0.71, "optB88-vdW": 0.64, "RPBE": 0.65, "range": "0.07 eV, 11% of their mean size (0.07 eV without RPBE)"}, "clean": {"rev-vdW-DF2": 0.68, "r²SCAN+rVV10": 0.74, "optB88-vdW": 0.71, "RPBE": 0.81}}, "top_above_the_free_molecule_eV": {"covered": {"rev-vdW-DF2": -1.09, "r²SCAN+rVV10": -1.21, "optB88-vdW": -1.02, "RPBE": 0.02, "range": "1.23 eV, 147% of their mean size (0.19 eV without RPBE)", "signs": "too near zero to tell"}, "clean": {"rev-vdW-DF2": -1.37, "r²SCAN+rVV10": -1.5, "optB88-vdW": -1.28, "RPBE": -0.39}}, "top_above_the_products_eV": {"covered": {"rev-vdW-DF2": 1.23, "r²SCAN+rVV10": 1.37, "optB88-vdW": 1.21, "RPBE": 1.32, "range": "0.16 eV, 12% of their mean size (0.16 eV without RPBE)"}, "clean": {"rev-vdW-DF2": 1.23, "r²SCAN+rVV10": 1.36, "optB88-vdW": 1.23, "RPBE": 1.21}}, "reaction_energy_eV": {"covered": {"rev-vdW-DF2": -0.59, "r²SCAN+rVV10": -0.66, "optB88-vdW": -0.56, "RPBE": -0.68, "range": "0.12 eV, 19% of their mean size (0.10 eV without RPBE)", "signs": "agree"}, "clean": {"rev-vdW-DF2": -0.56, "r²SCAN+rVV10": -0.62, "optB88-vdW": -0.52, "RPBE": -0.41}}, "rise_of_the_top_from_the_clean_face_eV": {"rev-vdW-DF2": 0.27, "r²SCAN+rVV10": 0.29, "optB88-vdW": 0.26, "RPBE": 0.41, "range": "0.15 eV, 49% of their mean size (0.03 eV without RPBE)", "signs": "agree"}, "rates": {"about": "By transition-state theory, at kT/h over the highest in free energy of the top and the two sides, with no tunnelling, diffusion or count of equivalent paths. Where two fragments meet, a constant is per site, and is to be multiplied by both coverages. The adsorbate's atoms vibrate harmonically on a rigid slab, with imaginary modes and those under 50 cm⁻¹ raised to that, which understates the entropy of what is loosely bound. They leave out the layer's own vibrations and the entropy of its arrangements.", "°C": [200, 300, 400], "forward": {"rev-vdW-DF2_zero_point_change_to_the_top_eV": -0.25, "rev-vdW-DF2_prefactor_over_the_top_at_300_°C_per_s": "7.4e+12", "log10_rate_constant_per_s": {"rev-vdW-DF2": [8.6, 9.4, 10.0], "r²SCAN+rVV10": [7.8, 8.8, 9.5], "optB88-vdW": [8.6, 9.4, 10.0], "RPBE": [8.5, 9.4, 10.0], "range": [0.8, 0.6, 0.5], "range_without_RPBE": [0.8, 0.6, 0.5]}}, "backward": {"rev-vdW-DF2_zero_point_change_to_the_top_eV": -0.09, "rev-vdW-DF2_prefactor_over_the_top_at_300_°C_per_s": "4.1e+13", "log10_rate_constant_per_s": {"rev-vdW-DF2": [1.4, 3.6, 5.1], "r²SCAN+rVV10": [-0.2, 2.3, 4.1], "optB88-vdW": [1.6, 3.8, 5.3], "RPBE": [0.4, 2.8, 4.5], "range": [1.8, 1.5, 1.2], "range_without_RPBE": [1.8, 1.5, 1.2]}}, "from_the_gas": {"about": "Of an ideal gas that is trapped at every collision, and then either leaves or takes this step, on 15 sites a nm². It assumes a free way to where the path begins, which may be a ready hole in the layer, so the real chance may be orders of magnitude lower.", "collisions_per_site_and_s_at_10_Pa": [14000.0, 13000.0, 12000.0], "log10_chance_per_collision_if_the_way_in_is_free": {"rev-vdW-DF2": [0.0, 0.0, 0.0], "r²SCAN+rVV10": [0.0, 0.0, 0.0], "optB88-vdW": [0.0, 0.0, 0.0], "RPBE": [-2.5, -2.6, -2.7], "range": [2.5, 2.6, 2.7], "range_without_RPBE": [0.0, 0.0, 0.0]}}}, "in_rev-vdW-DF2": {"apart": {"N2H4*": "N to 1 Ru (×2)", "H*": "H to 3 Ru", "NH2NH*": "N to 2 Ru; N to 1 Ru"}, "along_the_path": {"before": {"eV_against_the_top_on_the_structures_mesh": -0.55, "parting_N1–H3_Å": 1.05, "bonded": "N to 1 Ru (×2)"}, "top": {"eV_against_the_top_on_the_structures_mesh": 0.0, "parting_N1–H3_Å": 1.49, "bonded": "N to 1 Ru (×2); H to 1 Ru"}, "after": {"eV_against_the_top_on_the_structures_mesh": -0.97, "parting_N1–H3_Å": 2.99, "bonded": "N to 1 Ru (×2); H to 3 Ru"}}, "at_the_top": {"bonds_to_the_slab_Å": {"N1–Ru(s)": [2.07], "H3–Ru(s)": [1.86], "N4–Ru(s)": [2.17]}, "own_bonds_Å": {"N1–H2": 1.03, "N1–N4": 1.44, "N4–H5": 1.03, "N4–H6": 1.03}, "bader_charge_e": -0.19, "bader_charges_e": {"N1": -0.68, "H2": 0.34, "H3": 0.09, "N4": -0.7, "H5": 0.38, "H6": 0.37}, "work_function_eV": {"the_layer_alone": 3.99, "with_it": 3.62}, "wavenumbers_cm-1": "1161i 96 141 191 367 424 440 541 815 881 934 1033 1194 1290 1533 3184 3305 3361", "to_the_nearest_spectators_Å": ["H2–H(l) 2.09", "H2–H(l) 2.55", "H6–H(l) 3.13"], "structure_Å": "N1 0.00 0.00 1.37; H2 -0.59 0.23 2.18; H3 -0.89 -0.42 0.25; N4 0.77 -1.19 1.57; H5 1.29 -1.16 2.46; H6 0.17 -2.04 1.53; Ru(s) 0.82 1.18 -0.12; Ru(s) -1.21 0.14 -1.50; Ru(s) 2.11 -1.15 -0.13; H(l) -2.54 0.65 1.60; H(l) -0.03 2.70 2.43; H(l) 0.45 -5.15 1.58"}}, "notes": ["Some of the clean face's values are from a cell of another width."], "doubts": ["The barrier to getting through the layer from the gas has no estimate here, and may be what limits this step."], "run_times": ["a search for a fragment's layers with the learned potential PET-MAD (200 atoms): 5,025 s on 16 vCPUs (AMD EPYC).", "anneals by molecular dynamics, and relaxations with a learned potential, and not DFT (130 atoms): 131 s on one shared H100.", "relaxations with a learned potential, and not DFT (130 atoms): 1 s on one shared H100.", "rev-vdW-DF2 relaxation of a slab in our DFT code, 4 runs (130 atoms): 871 to 1,435 s each on 16 vCPUs (AMD EPYC).", "rev-vdW-DF2 single point on a slab in our DFT code, with a search for lower electronic states, 4 runs (130 to 136 atoms): 76 to 840 s each on 16 vCPUs (AMD EPYC, Intel Xeon).", "a search for a fragment's poses with the learned potential PET-MAD (106 atoms): 258 s on 16 vCPUs (AMD EPYC).", "a search for a step's saddles with the learned potential PET-MAD, 2 runs (106 to 136 atoms): 993 to 1,504 s each on 16 vCPUs (Intel Xeon).", "a search for a fragment's poses among spectators with the learned potential PET-MAD (136 atoms): 562 s on 16 vCPUs (Intel Xeon).", "rev-vdW-DF2 search for a saddle and its ends in our DFT code, with the learned potential PET-MAD choosing the steps (136 atoms): 1,801 s on 16 vCPUs (AMD EPYC).", "r²SCAN+rVV10 single point on a slab in our DFT code, with a search for lower electronic states, 2 runs (130 to 136 atoms): 227 to 1,019 s each on 16 vCPUs (AMD EPYC, Intel Xeon).", "optB88-vdW single point on a slab in our DFT code, with a search for lower electronic states, 2 runs (130 to 136 atoms): 84 to 98 s each on 16 vCPUs (AMD EPYC).", "RPBE single point on a slab in our DFT code, with a search for lower electronic states, 2 runs (130 to 136 atoms): 53 to 100 s each on 16 vCPUs (AMD EPYC, Intel Xeon).", "rev-vdW-DF2 force constants of an adsorbate by finite differences in our DFT code (136 atoms): 1,119 s on 16 vCPUs (AMD EPYC)."]}